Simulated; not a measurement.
{"formula": "TcOCl2", "space_group": "C2/m", "property": "magnetic ordering temperature, exchange couplings and magnons", "method": {"name": "r²SCAN linear response, with a classical Monte Carlo", "program": "The DFT code and UppASD 6.0.2"}, "notes": ["These values belong to the calculated collinear order, which may well not be the real one, and another order would have others.", "The spins are turned slightly, with all the electrons free to relax, and the energy is mapped on E = −Σ J e·e over pairs of unit vectors, so a positive J favours parallel spins.", "The model leaves out anisotropy, which can hold a collinear order against a small gain.", "The Curie–Weiss temperature is much rougher than an ordering temperature, and can have the wrong sign where couplings compete.", "A coupling's neighbours are the number of such pairs that an atom of its first site has, on average.", "The remaining notes are on the crystal's structure and ground state.", "Without a U, r²SCAN+rVV10 can turn an insulating oxide or halide with moments into a metal.", "r²SCAN+rVV10 can give a metal moments that are too large, or that the real one lacks, and can choose the wrong order."], "caution": "Some of these results are doubtful; see the notes after them.", "structure": {"cell": {"a": 12.46, "b": 3.688, "c": 6.714, "beta": 105.84}, "sites": [["Tc", "4i", 0.0004, 0, 0.2659], ["O", "4i", 0.4995, 0, 0.7342], ["Cl", "4i", 0.1372, 0, 0.0685], ["Cl", "4i", 0.1511, 0, 0.5777]], "relaxed_in": "r²SCAN+rVV10", "starting_structure": "a calculated one from the Open Quantum Materials Database"}, "values": {"neel_temperature_K": null, "mean_field_temperature_K": null, "curie_weiss_temperature_K": 6.6, "model_keeps_the_order": false, "magnon_bandwidth_meV": null, "mean_spins_with_what_they_induce_μB": {"Tc": 1.02}, "chief_couplings": [{"pair": "Tc–Tc", "distance_Å": 3.15, "neighbours": 1, "spins": "parallel", "J_meV": 60.8}, {"pair": "Tc–Tc", "distance_Å": 3.57, "neighbours": 1, "spins": "parallel", "J_meV": 4.9}, {"pair": "Tc–Tc", "distance_Å": 3.69, "neighbours": 2, "spins": "opposed", "J_meV": -54.2}, {"pair": "Tc–Tc", "distance_Å": 4.85, "neighbours": 2, "spins": "opposed", "J_meV": 23.4}, {"pair": "Tc–Tc", "distance_Å": 7.38, "neighbours": 2, "spins": "parallel", "J_meV": -19.1}, {"pair": "Tc–Tc", "distance_Å": 8.03, "neighbours": 2, "spins": "parallel", "J_meV": 4.6}, {"pair": "Tc–Tc", "distance_Å": 8.03, "neighbours": 4, "spins": "half opposed", "J_meV": 0.0}, {"pair": "Tc–Tc", "distance_Å": 11.06, "neighbours": 2, "spins": "opposed", "J_meV": 30.6}, {"pair": "Tc–Tc", "distance_Å": 14.75, "neighbours": 2, "spins": "parallel", "J_meV": -21.0}]}, "ground_state": {"method": "r²SCAN+rVV10", "program": "dft", "energy_above_hull_meV_per_atom": 68, "magnetic_order": "antiferromagnetic"}, "notes_on_the_results": {"notes": ["An oxide or a halide without a gap is often a false metal, whose couplings can be far from the real crystal's.", "In this calculation it is a metal.", "All of one atom's couplings add up to: Tc +38.9 meV. In such a sum each counts as positive where it favours this order. The model fades them out between 12 and 24 Å, and each sum is of the faded ones, though the chief couplings are given whole. In the model, parallel spins lie 18 meV per spin above this order, with the structure held.", "Cooled in UppASD, the model ends in a spiral or canted state, 73 meV per spin below this order. That gain is 79.2% of the cooled state's energy. In that state the Tc–Tc pairs at 3.15 Å that are parallel in this order have a mean cosine of −1.00, and the Tc–Tc pairs at 11.06 Å that are opposed in this order have a mean cosine of +0.90.", "In a classical Monte Carlo (UppASD) the cooled state orders at 257 K, against 704 K in mean field. Since that state isn't the collinear order that was calculated, neither of its temperatures is given as a value. Couplings from small turns may not hold so far from the calculated order, so they suggest only that turning some spins would lower it. In two directions or three the order has next to no stiffness against a slow twist, since its couplings are weak there, or cancel. The Monte Carlo's figure then rests on what little holds the order together, and on the shape of the sample that was simulated, so it isn't given as a value. Whether and where the real crystal orders would also depend on quantum fluctuations and on the anisotropy, which is left out.", "The response is on a k-mesh of 324 points, with a smearing of 0.1 eV.", "A metal's distant couplings converge slowly. In our test on 142 metals of up to 16 atoms, by the force theorem, a k-mesh 1.5 times as fine, with the couplings faded out by 36 Å, changed the mean-field temperature by a median 1%. It changed those stiffnesses and magnon speeds that we would give as values by a median 3%, and one in ten by over 14%, and it reversed the order's stability against small turns in 9 of the metals."]}, "run_times": {"this_property": ["r²SCAN single point (16 atoms, 60 k-points, spin-polarised, light settings): 6 s on 16 vCPUs (Intel Xeon).", "r²SCAN single point with exchange couplings (16 atoms, 324 k-points, spin-polarised): 14 min on 16 vCPUs (Intel Xeon).", "UppASD, classical Heisenberg Monte Carlo temperature scan with the model's ground state (4 spins and 1,540 couplings per cell, supercells of some thousands of spins): 15 min on 2 vCPUs (Intel Xeon).", "Together these used 4.3 vCPU-hours."]}}